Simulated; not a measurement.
{"formula": "SrCuZnGe2", "space_group": "I-4m2", "property": "orbital make-up of the electronic states", "method": {"name": "r²SCAN, with Löwdin's projections of the states", "program": "our DFT code", "known_error": "In our tests on 61 crystals, our DFT code and VASP agreed within 0.05 eV on a centre and 1 point on a share nine times in ten, but another choice of orbitals often changes a share by 10 to 60% of itself, and typically moves a centre by 0.1 eV, or by 0.3 for an early metal's d and 0.7 for a metal's p."}, "notes": ["Our DFT code projects the states on free atoms' orbitals, made orthogonal by Löwdin's method, and our own script averages over energy, so counts and shares are approximate.", "A shell's centre is the mean energy of the middle 80% of its filled states, over all its element's atoms, and its marks are the means around their 10% and 90% points. Its count includes its share of the bonds, so a formally empty shell has one too.", "In our tests against measurement (in arXiv:1505.05245 and arXiv:2007.11150), r²SCAN put the d states of Zn and Cd 1.6 to 3.2 eV too high.", "Energies are from the Fermi level, and states are counted down to −12 eV, or −17 for Zn 3d, Ge 4s and Ge 4p. A shell may have gaps between its marks, so its centre is a mean and needn't be a level. Weight in a distant band can pull a mark far out, and the centre too.", "Densities of states are of both spins, and are converged to about 5%, except beside narrow peaks and in dips. Those at the Fermi level are averaged over about 0.1 eV, so beside a steep edge they take in its tail.", "The rest of the states lies in shells that aren't named, such as most elements' outer s, or in no orbital, as between the atoms. Most metals' empty p shells aren't projected on, so their neighbours' counts and shares take in part of that weight.", "The empty d shell of Sr is projected on for the shares, and not for the counts.", "The d shell of Sr is wide enough to take in part of the neighbours' states, so its weight at the Fermi level can be too high."], "values": {"filled_shells": {"Cu 3d": {"electrons_per_atom": 9.8, "centre_eV": -3.18, "lower_mark_eV": -3.8, "upper_mark_eV": -2.1}, "Zn 3d": {"electrons_per_atom": 10.0, "centre_eV": -7.74, "lower_mark_eV": -8.1, "upper_mark_eV": -7.4}, "Ge 4s": {"electrons_per_atom": 1.6, "centre_eV": -8.85, "lower_mark_eV": -10.6, "upper_mark_eV": -3.4}, "Ge 4p": {"electrons_per_atom": 3.7, "centre_eV": -2.93, "lower_mark_eV": -6.4, "upper_mark_eV": -0.8}}, "states_at_the_fermi_level_per_eV_per_atom": 0.22, "mean_states_per_eV_per_atom_in_ranges_from_the_fermi_level": {"−1.5 to 0 eV": 0.36, "−0.3 to 0 eV": 0.23, "0 to 0.3 eV": 0.22, "0 to 1.5 eV": 0.25}, "shares_at_the_fermi_level_percent": {"Ge 4p": 57, "Sr 4d": 19, "Cu 3d": 10, "Ge 4s": 4, "Zn 3d": 1, "the rest": 10}, "states_at_the_fermi_level_per_eV_per_atom_of_its_element": {"Sr 4d": 0.21, "Cu 3d": 0.11, "Zn 3d": 0.011, "Ge 4s": 0.02, "Ge 4p": 0.31}}, "structure": {"cell": {"a": 4.257, "c": 10.572}, "sites": [["Sr", "2a", 0, 0, 0], ["Cu", "2c", 0, 0.5, 0.25], ["Zn", "2d", 0, 0.5, 0.75], ["Ge", "4e", 0, 0, 0.3796]], "relaxed_in": "r²SCAN", "starting_structure": "a calculated one from the Alexandria database"}, "ground_state": {"method": "r²SCAN", "program": "our DFT code", "energy_above_hull_meV_per_atom": 0, "magnetic_order": "none"}, "notes_on_the_results": {"notes": ["Within 1.5 eV of the Fermi level the density of states, per eV and atom and averaged over about 0.1 eV, is highest (0.59) at the lower end of that range. Within 1.5 eV of the Fermi level it is lowest (0.13) at +0.70 eV."]}, "run_times": {"this_property": ["Our DFT code, r²SCAN single point with density of states, 2 runs (5 atoms, 9×9×9 k-mesh, 17×17×17 k-mesh for the density of states): 61 to 75 s each on 4 vCPUs (AMD EPYC).", "Of these, the runs added for the analysis of the shells (methods run: r²SCAN) used 5.0 vCPU-minutes.", "Of these, the runs added for the analysis of the Fermi level (methods run: r²SCAN) used 4.1 vCPU-minutes.", "A calculation may also rest on runs that weren't added for it."]}}